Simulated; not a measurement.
{"material": "amorphous SiO₂/largely crystalline HfO₂ with an oxide layer of 50% La and 50% Na, at 10.9×10¹⁴ cations/cm²", "family": "thinner and thicker dipole layers between amorphous silica and largely crystalline hafnia", "design": {"dopant": "Na", "codopant": "La", "share": 50, "cations": 12}, "added_cations_1e14_per_cm2": {"La": 5.44, "Na": 5.44}, "method": "Learned potentials made this structure. NEP89 quenched the two films, and PET-MAD relaxed them, and then, with every mass set to 25 u, melted the middle of the stack at 5000 K, held it at 3200 K for 4.5 ps, cooled it to 1400 K in 9 ps and then to 100 K, and relaxed it. r²SCAN at 500 eV (PAW, Γ point, dipole correction) then relaxed it for up to 12 steps, towards 0.12 eV/Å. Atoms tagged 0 stayed where the potentials put them, and those tagged 2 moved as one body. The undoped stacks' and crystalline oxides' values were calculated beforehand in the DFT code, with the same PAW files. A threshold shift is the vacuum step of a blank, which is the same stack with a layer of HfO₂, less this stack's. The blank's layer has as many cations as this one. What HSE06 adds to the blank is taken from a blank with eight. No cell was tested for whether bonds still join the silica to the hafnia.", "check_against_measurements": "At this dose the method failed its check. With La, Al and Y, mean shifts from the blank were 0.37 V off, where predicting no shift gives 0.29, though the three came out in the measured order. From the stack with no layer, which wasn't the check's zero, they were 0.20 V off. The measured values were interpolated or scaled from other doses, and the other elements and quantities are unchecked at this one. Measured with La alone, in other stacks: −55 mV for each 10¹⁴/cm² (Suarez-Segovia et al., IEEE Electron Device Letters), and −0.35 V from a cap of unknown dose (Sato et al., VLSI Symposium 2008). No measured shift was compared for Na.", "limits": "There is no silicon channel, gate metal or fixed charge, and the layer was put at the interface by hand. The potentials have no explicit long-range electrostatics. PET-MAD's energies favour large dipoles more than r²SCAN's do, so it probably exaggerates differences between layers. The slab's free faces can set its gap. The melt's height is fixed by an assumed volume for each oxide, which the added thickness mostly repeats.", "note": "This is one small glass. Its step scatters from glass to glass by 0.6 to 1.2 V, depending on the layer, so only the mean of many is a prediction. A state's shares are as the DFT code divides it among the atoms, and another division would give other shares.", "zero_of_the_shifts": "The blank only adds HfO₂ to HfO₂, which should shift nothing, yet its vacuum step lies 0.41 ± 0.05 V from that of the stack with no layer, for an unknown cause. So the zero of these shifts is unsure by about that much, and those from the blank were mostly more negative than the measured ones.", "threshold_shift_of_all_cells_V": {"mean": -1.613, "standard_error": 0.081, "cells": 126, "mean_from_the_stack_with_no_layer": -1.198}, "r2SCAN": {"vacuum_step_hafnia_less_silica_eV": -0.324, "slab_gap_eV": 3.826, "highest_filled_state_shares": {"O": 0.94, "Si": 0.0, "Hf": 0.06, "Na": 0.0, "La": 0.0}, "lowest_empty_state_shares": {"O": 0.58, "Si": 0.11, "Hf": 0.03, "Na": 0.13, "La": 0.14}, "threshold_shift_V": -1.927, "largest_force_left_eV_per_angstrom": 0.079, "dopants": {"La": {"effective_coordination_number": 5.13, "oxygen_bond_angstrom": 2.395, "share_of_its_oxygens_on_Si": 0.41, "share_of_its_oxygens_on_Hf": 0.59}, "Na": {"effective_coordination_number": 4.33, "oxygen_bond_angstrom": 2.404, "share_of_its_oxygens_on_Si": 0.78, "share_of_its_oxygens_on_Hf": 0.26}}, "Si_O_Si_bridges": 41, "oxygens_on_one_Si": 14, "O_O_bonds": 0}, "structure_from_the_learned_potentials": {"cell_angstrom": [10.5, 10.5, 30.0], "elements": "O O O O O Si Si Si Si O Si Si O O O O O O O O Si Si O O Si Si O O O O Si O O Si Si O O Si O O Si Si Si Si O Si O O O O O O Si Si O O O Si O O O O O Si O O O O O Si O O Hf O Hf Hf Hf Hf O O O O O O O O O O O Hf O O O O O O O O O O O O O O Hf Hf Hf O O O O O Hf Hf Hf O O O O O Hf Hf Hf Hf Hf Hf O Hf O Hf Hf O O O O O Hf Hf O O Hf O O O Na O La O Na Na Na O O O La O O La Na O La La O O O Na O La", "tags": "011010011110010011100101011000111100001111111011100001110000000000111001221111211121211221222121121212211212212121211212122122221122111121222112111111111111111111111111", "positions_angstrom": [[1.5, 6.109, 8.686], [0.175, 2.014, 12.082], [10.491, 5.342, 14.708], [9.453, 1.032, 5.359], [9.424, 7.745, 15.037], [4.208, 8.184, 6.364], [9.647, 2.476, 6.154], [9.266, 4.741, 13.853], [0.36, 6.894, 15.209], [3.723, 9.283, 11.05], [7.442, 3.84, 9.569], [3.072, 6.487, 8.553], [7.533, 4.379, 8.055], [9.601, 4.916, 12.264], [8.498, 3.562, 5.74], [2.8, 2.696, 7.678], [2.008, 1.497, 9.876], [1.097, 3.902, 10.649], [8.267, 0.632, 14.6], [9.347, 2.106, 7.717], [7.524, 4.675, 6.469], [10.086, 4.477, 10.757], [7.769, 8.031, 7.798], [5.238, 1.265, 11.547], [6.704, 9.218, 7.828], [0.185, 6.966, 9.023], [0.708, 6.867, 16.779], [3.265, 4.152, 5.594], [8.193, 6.123, 6.084], [9.105, 8.671, 5.558], [1.413, 2.321, 11.175], [4.709, 3.584, 13.098], [9.432, 0.337, 9.823], [4.244, 2.555, 11.989], [9.963, 10.041, 5.87], [0.976, 9.902, 5.351], [5.645, 8.907, 6.643], [2.952, 1.328, 8.543], [6.709, 2.328, 9.538], [4.311, 3.084, 10.383], [8.084, 2.147, 15.125], [4.732, 8.255, 10.368], [10.014, 9.479, 10.651], [7.842, 7.214, 14.836], [9.84, 5.929, 9.985], [2.338, 2.895, 6.122], [8.654, 8.821, 11.183], [3.784, 6.891, 9.94], [5.575, 7.485, 11.509], [3.351, 7.867, 7.717], [0.69, 3.065, 5.989], [9.98, 10.101, 7.493], [4.397, 5.188, 6.232], [5.245, 1.76, 9.942], [5.807, 8.877, 9.228], [8.669, 2.234, 16.621], [5.934, 4.643, 6.029], [2.359, 10.478, 5.966], [3.961, 5.355, 7.8], [3.424, 9.337, 5.544], [2.252, 0.192, 7.598], [2.692, 1.472, 5.371], [4.458, 0.77, 8.806], [8.807, 7.499, 6.691], [10.143, 7.243, 7.554], [4.354, 6.725, 5.617], [7.963, 5.716, 14.072], [8.954, 3.475, 10.147], [6.803, 4.891, 10.562], [9.003, 0.622, 8.274], [7.481, 0.161, 7.844], [0.354, 8.384, 9.752], [4.09, 4.952, 24.22], [5.24, 3.201, 24.645], [8.196, 8.592, 20.53], [5.476, 3.446, 19.321], [0.314, 10.1, 19.536], [10.138, 2.204, 17.98], [10.49, 3.211, 24.649], [1.757, 10.278, 21.014], [9.873, 5.63, 19.549], [1.598, 3.278, 21.019], [2.798, 3.209, 24.596], [0.43, 9.814, 11.917], [5.56, 4.953, 22.831], [9.28, 2.93, 19.755], [9.779, 8.302, 19.276], [5.559, 8.454, 22.829], [10.486, 10.21, 24.644], [5.807, 10.177, 18.699], [8.044, 10.208, 24.594], [8.086, 8.458, 22.637], [5.561, 1.456, 22.826], [6.439, 1.634, 19.133], [2.795, 10.206, 24.592], [1.722, 8.749, 18.758], [3.472, 5.103, 15.591], [2.839, 1.461, 22.636], [8.994, 0.557, 18.769], [2.837, 8.46, 22.632], [3.328, 3.005, 18.79], [5.237, 10.205, 24.641], [5.234, 6.703, 24.644], [7.135, 4.66, 18.925], [4.827, 3.589, 15.281], [1.425, 10.211, 23.118], [2.799, 1.685, 20.46], [8.088, 4.957, 22.639], [10.486, 6.707, 24.645], [7.358, 6.72, 20.838], [8.043, 6.711, 24.595], [0.952, 3.235, 16.866], [6.678, 3.205, 23.119], [8.047, 1.422, 20.464], [1.428, 3.211, 23.121], [3.934, 0.31, 19.372], [1.824, 6.639, 20.822], [8.089, 1.46, 22.638], [6.762, 10.124, 20.868], [8.047, 3.208, 24.596], [2.9, 4.788, 20.489], [4.087, 8.454, 24.217], [9.338, 8.458, 24.222], [8.352, 4.793, 20.448], [6.674, 6.704, 23.12], [9.341, 4.957, 24.223], [2.793, 6.71, 24.588], [4.093, 1.454, 24.22], [4.669, 5.451, 19.83], [2.713, 4.076, 17.19], [6.676, 10.206, 23.119], [0.309, 8.46, 22.832], [4.257, 3.096, 20.963], [7.007, 3.21, 21.044], [6.286, 10.432, 16.849], [6.568, 2.646, 14.996], [9.341, 1.46, 24.224], [0.729, 6.844, 18.846], [0.311, 1.463, 22.833], [2.838, 4.955, 22.634], [1.423, 6.709, 23.116], [9.415, 10.243, 21.025], [2.223, 5.45, 18.573], [0.309, 4.959, 22.83], [3.154, 7.414, 15.861], [3.408, 2.37, 15.823], [7.65, 6.89, 11.642], [7.162, 7.182, 16.251], [8.576, 1.663, 11.679], [9.154, 9.525, 13.378], [5.832, 10.192, 14.639], [7.27, 8.719, 18.731], [5.108, 4.035, 17.27], [1.454, 7.566, 14.266], [2.641, 0.325, 16.945], [4.652, 8.452, 18.406], [2.69, 2.164, 12.266], [6.108, 6.616, 18.252], [1.087, 2.752, 14.338], [3.249, 9.815, 15.023], [2.42, 9.316, 12.927], [3.382, 8.521, 20.347], [7.234, 8.197, 13.752], [0.285, 0.253, 17.027], [1.241, 1.376, 19.068], [4.703, 5.302, 11.237], [9.008, 3.199, 14.186], [8.537, 9.833, 16.777]]}, "structure_after_r2SCAN": {"cell_angstrom": [10.5, 10.5, 30.0], "elements": "O O O O O Si Si Si Si O Si Si O O O O O O O O Si Si O O Si Si O O O O Si O O Si Si O O Si O O Si Si Si Si O Si O O O O O O Si Si O O O Si O O O O O Si O O O O O Si O O Hf O Hf Hf Hf Hf O O O O O O O O O O O Hf O O O O O O O O O O O O O O Hf Hf Hf O O O O O Hf Hf Hf O O O O O Hf Hf Hf Hf Hf Hf O Hf O Hf Hf O O O O O Hf Hf O O Hf O O O Na O La O Na Na Na O O O La O O La Na O La La O O O Na O La", "tags": "011010011110010011100101011000111100001111111011100001110000000000111001221111211121211221222121121212211212212121211212122122221122111121222112111111111111111111111111", "positions_angstrom": [[1.5, 6.109, 8.686], [0.292, 2.068, 12.081], [10.693, 5.204, 14.556], [9.453, 1.032, 5.359], [9.692, 7.627, 14.801], [4.208, 8.184, 6.364], [9.647, 2.476, 6.154], [9.414, 4.641, 13.754], [0.608, 6.753, 15.005], [3.744, 9.316, 10.931], [7.474, 3.79, 9.554], [3.072, 6.487, 8.553], [7.533, 4.379, 8.055], [9.662, 4.91, 12.17], [8.498, 3.562, 5.74], [2.8, 2.696, 7.678], [2.048, 1.491, 9.885], [1.142, 3.922, 10.541], [8.478, 0.529, 14.393], [9.347, 2.106, 7.717], [7.524, 4.675, 6.469], [10.124, 4.467, 10.67], [7.769, 8.031, 7.798], [5.283, 1.274, 11.495], [6.704, 9.218, 7.828], [0.202, 6.983, 9.013], [0.989, 6.779, 16.563], [3.265, 4.152, 5.594], [8.193, 6.123, 6.084], [9.105, 8.671, 5.558], [1.498, 2.385, 11.149], [4.919, 3.636, 12.973], [9.45, 0.339, 9.814], [4.355, 2.61, 11.914], [9.963, 10.041, 5.87], [0.976, 9.902, 5.351], [5.645, 8.907, 6.643], [2.952, 1.328, 8.543], [6.756, 2.284, 9.468], [4.388, 3.103, 10.299], [8.283, 2.015, 14.975], [4.755, 8.248, 10.341], [10.069, 9.472, 10.598], [8.091, 7.119, 14.732], [9.836, 5.932, 9.93], [2.338, 2.895, 6.122], [8.736, 8.718, 11.063], [3.802, 6.88, 9.931], [5.587, 7.499, 11.499], [3.351, 7.867, 7.717], [0.69, 3.065, 5.989], [9.98, 10.101, 7.493], [4.397, 5.188, 6.232], [5.287, 1.751, 9.893], [5.829, 8.866, 9.213], [8.916, 2.105, 16.447], [5.934, 4.643, 6.029], [2.359, 10.478, 5.966], [3.961, 5.355, 7.8], [3.424, 9.337, 5.544], [2.252, 0.192, 7.598], [2.692, 1.472, 5.371], [4.458, 0.77, 8.806], [8.807, 7.499, 6.691], [10.143, 7.243, 7.554], [4.354, 6.725, 5.617], [8.116, 5.595, 14.055], [8.997, 3.446, 10.095], [6.817, 4.819, 10.556], [9.003, 0.622, 8.274], [7.481, 0.161, 7.844], [0.452, 8.404, 9.704], [4.464, 4.859, 24.005], [5.614, 3.108, 24.43], [8.545, 8.509, 20.327], [5.817, 3.351, 19.114], [0.656, 10.008, 19.372], [10.456, 2.1, 17.739], [10.864, 3.117, 24.434], [2.116, 10.193, 20.802], [10.2, 5.53, 19.288], [1.947, 3.181, 20.801], [3.172, 3.115, 24.381], [0.456, 9.834, 11.874], [5.935, 4.859, 22.616], [9.623, 2.828, 19.533], [10.131, 8.209, 19.099], [5.934, 8.36, 22.614], [10.861, 10.116, 24.429], [6.143, 10.099, 18.501], [8.419, 10.115, 24.38], [8.461, 8.364, 22.422], [5.935, 1.362, 22.611], [6.784, 1.546, 18.928], [3.17, 10.112, 24.377], [2.049, 8.676, 18.511], [3.713, 5.041, 15.422], [3.214, 1.367, 22.422], [9.358, 0.446, 18.567], [3.212, 8.366, 22.417], [3.658, 2.942, 18.601], [5.612, 10.111, 24.426], [5.609, 6.609, 24.429], [7.488, 4.541, 18.707], [5.096, 3.536, 15.121], [1.8, 10.117, 22.904], [3.142, 1.594, 20.244], [8.463, 4.863, 22.424], [10.86, 6.613, 24.43], [7.723, 6.624, 20.593], [8.418, 6.618, 24.38], [1.216, 3.219, 16.67], [7.053, 3.111, 22.904], [8.394, 1.336, 20.256], [1.803, 3.118, 22.906], [4.258, 0.232, 19.128], [2.145, 6.554, 20.61], [8.464, 1.366, 22.423], [7.122, 10.048, 20.673], [8.422, 3.115, 24.381], [3.242, 4.694, 20.286], [4.462, 8.36, 24.002], [9.712, 8.364, 24.008], [8.705, 4.681, 20.226], [7.049, 6.611, 22.905], [9.716, 4.863, 24.008], [3.168, 6.616, 24.373], [4.468, 1.361, 24.005], [5.014, 5.358, 19.669], [3.001, 4.003, 17.006], [7.051, 10.112, 22.904], [0.684, 8.366, 22.618], [4.608, 2.984, 20.754], [7.361, 3.113, 20.83], [6.59, 10.359, 16.654], [6.769, 2.502, 14.832], [9.716, 1.366, 24.009], [1.055, 6.752, 18.634], [0.686, 1.37, 22.618], [3.213, 4.861, 22.42], [1.798, 6.615, 22.901], [9.77, 10.156, 20.839], [2.57, 5.396, 18.377], [0.684, 4.865, 22.616], [3.411, 7.311, 15.658], [3.702, 2.3, 15.665], [7.674, 6.824, 11.578], [7.527, 7.198, 16.188], [8.71, 1.617, 11.844], [9.257, 9.379, 13.248], [6.021, 10.001, 14.49], [7.625, 8.674, 18.539], [5.407, 4.012, 17.087], [1.694, 7.385, 14.026], [2.946, 0.215, 16.779], [5.002, 8.363, 18.223], [2.789, 2.33, 12.221], [6.451, 6.526, 18.128], [1.267, 2.729, 14.292], [3.508, 9.667, 14.846], [2.504, 9.267, 12.834], [3.695, 8.422, 20.118], [7.407, 8.072, 13.662], [0.595, 0.254, 16.696], [1.569, 1.271, 18.829], [4.728, 5.321, 11.25], [9.161, 3.097, 14.035], [8.852, 9.738, 16.582]]}, "run_times": ["melt and quench of 2 cells with the learned potential PET-MAD, 64 runs (168 atoms): 3,001 to 10,819 s each on 4 vCPUs (AMD EPYC, Intel Xeon).", "r²SCAN relaxation, 126 runs (168 atoms): 140 to 1,086 s each on 16 vCPUs (AMD EPYC, Intel Xeon).", "HSE06 single point, 4 runs (168 atoms): 629 to 934 s each on 16 vCPUs (AMD EPYC, Intel Xeon)."]}